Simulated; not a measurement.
{"material": "bilayer Sb₂SeS₂", "family": "van der Waals bilayers", "design": {"layer": "Sb2SeS2"}, "joint": "bilayer Sb₂SeS₂", "method": "Two layers in vacuum, at 0 K, with their atoms and lattice relaxed in r²SCAN+rVV10 (PAW, 500 eV, and 700 eV for the lattice). They are also pressed up to 1.2 Å closer and relaxed again, and the lower minimum is kept. Stiffnesses are those between the layers' centres of mass, with each plane of atoms free to move as a whole, and that for shear is the mean of two directions. The parted layers keep the joint's lattice. Where a crystal has two unlike gaps that alternate, only one is calculated. Band gaps are found on a k-mesh, where any spin–orbit shift is r²SCAN's, and any shift to HSE06 is interpolated from a mesh that may be coarser. Energies and forces have no spin–orbit coupling or dipole correction. No other stacking, magnetic order or charge-density wave is sought.", "check_against_measurements": {"summary": "Against the shear modes of few-layer graphene, hBN and 18 stacks of chalcogenides, measured by Raman scattering or pump and probe, the mean shear stiffness was 38% off in a change between two of them, and it met the check's bar only without Bi₂Te₃ (Zhao et al., 2014), which had been set aside beforehand. It was too low in every case, and by 26 to 62% in the tellurides, among them MnBi₂Te₄ (Bartram et al., 2022), the only magnet or ternary, and one crystal's softer direction was threefold off (Froehlicher et al., 2017). Against breathing modes the normal stiffness was too low in 17 of 20 crystals, and most of its error is from Bi₂Te₃ and MnBi₂Te₄, whose measurements others contradict. The gap was 0.15 Å wider on average than 26 bulk crystals' (Crystallography Open Database), or 0.08 Å without the four whose outermost atoms are pnictogens. The work of separation missed its bar, and at 0.19 J/m² off in a change did no better than predicting none.", "properties": {"shear stiffness": {"bar": "met", "least_change_taken_as_resolved": "40%"}, "normal stiffness": {"bar": "missed, with an error in a change of 76% on all 20 crystals, against a bar of 28%, and 104% for predicting no change", "least_change_taken_as_resolved": "80%"}, "gap between the layers": {"bar": "missed, with an error in a change of 0.33 Å, against a bar of 0.15, and 0.64 for predicting no change", "least_change_taken_as_resolved": "0.35 Å"}}, "failed": {"work of separation": "an error in a change of 0.19 J/m², against a bar of 0.10 and 0.19 for predicting no change"}}, "start": "The layers began as they lie in a library's structure of the crystal, which a learned potential had relaxed. The library doesn't list that structure as measured. Their gap began at 3.24 Å. Once relaxed, they were pressed 1.2 Å closer and relaxed again, which led to the same energy, within 0.002 J/m².", "spins": "The calculation has no spin polarisation.", "k_mesh": [16, 16], "values": {"normal_stiffness_GPa_per_nm": 40.7, "breathing_mode_per_cm": 21.8, "breathing_mode_share_of_rigid_motion": 1.0, "shear_stiffness_GPa_per_nm": 14.5, "shear_modes_per_cm": [13.0, 13.0], "gap_between_outermost_nuclei_angstrom": 2.791, "nearest_atoms": "S–S", "nearest_distance_angstrom": 3.6, "work_of_separation_J_per_m2": 0.284, "rigid_pull_angstrom_and_J_per_m2": [[-0.361, 0.0392], [-0.181, 0.0085], [-0.001, 0.0], [0.179, 0.0062], [0.359, 0.0214], [0.539, 0.0415], [0.719, 0.0635], [0.899, 0.0857], [1.079, 0.1068]], "one_layer_as_it_lies_in_the_joint": {"method": "HSE06 plus r²SCAN's spin–orbit shift", "band_gap_eV": 1.13}, "bilayer": {"method": "HSE06 plus r²SCAN's spin–orbit shift", "band_gap_eV": 0.96}}, "structure_before_relaxing": {"lattice_angstrom": [[4.0081, 0.0, 0.0], [-2.0041, 3.4711, 0.0], [0.0, 0.0, 32.4]], "symbols": ["Sb", "Se", "S", "Sb", "S", "Sb", "Se", "S", "Sb", "S"], "positions_angstrom": [[0.0, 0.0, 9.374], [0.0, 2.314, 11.284], [2.004, 1.157, 7.991], [2.004, 1.157, 13.195], [0.0, 0.0, 14.578], [2.004, 1.157, 19.205], [0.0, 0.0, 21.116], [0.0, 2.314, 17.822], [0.0, 2.314, 23.026], [2.004, 1.157, 24.409]], "layer": [0, 0, 0, 0, 0, 1, 1, 1, 1, 1]}, "structure": {"lattice_angstrom": [[3.932, 0.0, 0.0], [-1.966, 3.4052, 0.0], [0.0, 0.0, 30.24]], "symbols": ["Sb", "Se", "S", "Sb", "S", "Sb", "Se", "S", "Sb", "S"], "positions_angstrom": [[0.0, 0.0, 8.463], [0.0, 2.27, 10.392], [1.966, 1.135, 7.061], [1.966, 1.135, 12.319], [0.0, 0.0, 13.725], [1.966, 1.135, 17.922], [0.0, 0.0, 19.849], [0.0, 2.27, 16.516], [0.0, 2.27, 21.778], [1.966, 1.135, 23.18]], "layer": [0, 0, 0, 0, 0, 1, 1, 1, 1, 1]}, "run_times": ["r²SCAN+rVV10 relaxation of the lattice in the DFT code, 2 runs (10 atoms): 34 to 63 s each on 16 vCPUs (AMD EPYC).", "r²SCAN+rVV10 relaxation (10 atoms): 7 s on 16 vCPUs (AMD EPYC).", "r²SCAN+rVV10 relaxation, 2 runs (5 atoms): 70 s each on 4 vCPUs (AMD EPYC).", "r²SCAN+rVV10 single points, 6 runs (10 atoms): 64 to 601 s each on 16 vCPUs (AMD EPYC, Intel Xeon).", "r²SCAN+rVV10 band edges, 4 runs (5 to 10 atoms): 6 to 9 s each on 16 vCPUs (AMD EPYC).", "r²SCAN spin–orbit band edges, 2 runs (5 to 10 atoms): 16 to 43 s each on 16 vCPUs (AMD EPYC).", "HSE06 band edges, 2 runs (5 to 10 atoms): 15 to 35 s each on 16 vCPUs (AMD EPYC, Intel Xeon)."]}